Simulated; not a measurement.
{"material": "monolayer GaSe on Cd(0001)", "family": "contacts to monolayer semiconductors", "design": {"channel": "GaSe", "contact": "Cd", "face": null}, "system": "monolayer GaSe on Cd(0001)", "channel": "GaSe", "contact": "Cd", "contact_structure": "hcp", "contact_face": "(0001)", "method": "One unstrained sheet on a slab of the contact, relaxed in r²SCAN+rVV10 by our DFT code, with 0.1 eV of Gaussian smearing, from a structure that the learned potential PET-MAD had chosen and relaxed. The free sheet's HSE06 band edges, with spin–orbit shifts from r²SCAN in VASP, are placed by the electrostatic potential at the sheet's innermost atoms. The values are the cells' weighted mean.", "check_against_measurements": {"summary": "Against published spectra of 18 monolayers on clean conductors (such as those of Bruix et al.), hole barriers were 0.20 eV off (root mean square, and 0.64 at worst), and the change from one channel to another 0.13 eV off, while three monolayer transistors' electron barriers (Xing et al. and Liu et al.) were 0.16 to 0.63 eV under the calculated ones. The change from one contact to another is much less sure: in those spectra it was 0.23 eV off, no better than predicting no change (0.20), and in devices, mostly of thicker flakes that were calculated as one sheet, it was 0.34 eV off against 0.42, a gain that rests on one laboratory's series, with only 5 of 14 large calculated changes measured at half their size or more. One more measured contact gave no result, as its relaxation didn't settle. A later comparison, with one spectrum each of MoSSe, WSSe, PtTe₂, phosphorene, arsenene and PbI₂ (such as that of Sakano et al.), was worse: their hole barriers were 0.38 eV off (0.73 for phosphorene), and a change of channel 0.41 eV, against 0.73 for predicting none. Beyond those, only the dichalcogenides of Mo and W, PtSe₂, InSe and GaSe were compared. The other properties, the metallic compounds and most of the other contacts weren't.", "properties": {"electron barrier": {"bar": "missed, with an error of 0.23 eV in a change of contact in spectra, against 0.20 for predicting no change, though it met the bar in devices and, over all the spectra, for a change of channel", "least_change_taken_as_resolved": "0.45 eV"}, "hole barrier": {"bar": "missed, with an error of 0.23 eV in a change of contact in spectra, against 0.20 for predicting no change, though it met the bar in devices and, over all the spectra, for a change of channel", "least_change_taken_as_resolved": "0.45 eV"}}, "failed": {"a barrier's change between two contacts, against spectra": "an error in a change of 0.23 eV, against a bar of 0.40 and 0.20 for predicting no change, though it beat that against devices"}}, "limits": "This is an ideal, clean and static contact to an undoped sheet, unlike a metal that is evaporated straight onto one. The free sheet's edges are moved rigidly, which leaves out the contact's screening of the gap and the mixing of their states. Barriers read from transistors can be far lower. Only pure Fe, Co and Ni have spin, and no charge density wave is looked for, though a contact's free top layer can relax into one. The sheet can shift one thin slab's work function by up to about 0.3 eV.", "definitions": "The electron barrier is the sheet's conduction edge less the Fermi level, and the hole barrier the Fermi level less its valence edge. The spacing is between the two facing planes of atoms. The work of separation parts the two without letting either relax.", "free_sheet": {"structure": "GaSe type", "lattice_A": [3.75, 3.75], "ionisation_energy_eV": 6.312, "electron_affinity_eV": 3.324}, "values": {"electron_barrier_eV": 0.504, "hole_barrier_eV": 2.484, "work_function_of_slab_underside_eV": 3.884, "vacuum_level_change_on_adding_sheet_eV": -0.044, "rigid_work_of_separation_J_per_m2": 0.338, "spacing_between_outer_planes_A": 3.416}, "cells": [{"contact_thickness": "4 planes", "contact_strains": [0.0012, 0.0012], "area_A2": 158.34, "weight": 0.5, "values": {"electron_barrier_eV": 0.502, "hole_barrier_eV": 2.486, "work_function_of_slab_underside_eV": 3.909, "vacuum_level_change_on_adding_sheet_eV": -0.074, "rigid_work_of_separation_J_per_m2": 0.327, "spacing_between_outer_planes_A": 3.451}, "largest_force_eV_per_A": 0.011, "structure_from_learned_potential": {"cell_A": [[-3.75, 12.991, 0.0], [-9.376, -9.743, 0.0], [0.0, 0.0, 30.871]], "symbols": ["Ga", "Ga", "Se", "Se", "Ga", "Ga", "Se", "Se", "Ga", "Ga", "Se", "Se", "Ga", "Ga", "Se", "Se", "Ga", "Ga", "Se", "Se", "Ga", "Ga", "Se", "Se", "Ga", "Ga", "Se", "Se", "Ga", "Ga", "Se", "Se", "Ga", "Ga", "Se", "Se", "Ga", "Ga", "Se", "Se", "Ga", "Ga", "Se", "Se", "Ga", "Ga", "Se", "Se", "Ga", "Ga", "Se", "Se", "Cd", "Cd", "Cd", "Cd", "Cd", "Cd", "Cd", "Cd", "Cd", "Cd", "Cd", "Cd", "Cd", "Cd", "Cd", "Cd", "Cd", "Cd", "Cd", "Cd", "Cd", "Cd", "Cd", "Cd", "Cd", "Cd", "Cd", "Cd", "Cd", "Cd", "Cd", "Cd", "Cd", "Cd", "Cd", "Cd", "Cd", "Cd", "Cd", "Cd", "Cd", "Cd", "Cd", "Cd", "Cd", "Cd", "Cd", "Cd", "Cd", "Cd", "Cd", "Cd", "Cd", "Cd", "Cd", "Cd", "Cd", "Cd", "Cd", "Cd", "Cd", "Cd", "Cd", "Cd", "Cd", "Cd", "Cd", "Cd", "Cd", "Cd", "Cd", "Cd", "Cd", "Cd", "Cd", "Cd", "Cd", "Cd", "Cd", "Cd", "Cd", "Cd", "Cd", "Cd"], "positions_A": [[-15.82, -0.555, 22.689], [-15.827, -0.552, 20.24], [-15.82, 1.613, 23.851], [-15.815, 1.605, 19.041], [-17.694, 2.692, 22.678], [-17.691, 2.69, 20.226], [-17.697, 4.855, 23.852], [-17.69, 4.862, 19.049], [-19.57, 5.942, 22.686], [-19.565, 5.939, 20.236], [-19.574, 8.104, 23.861], [-19.56, 8.11, 19.059], [-13.944, 2.692, 22.684], [-13.947, 2.685, 20.233], [-13.943, 4.856, 23.855], [-13.944, 4.857, 19.056], [-15.82, 5.941, 22.694], [-15.818, 5.93, 20.246], [-15.821, 8.103, 23.871], [-15.817, 8.11, 19.087], [-17.696, 9.188, 22.706], [-17.699, 9.185, 20.26], [-17.698, 11.357, 23.867], [-17.687, 11.349, 19.081], [-12.068, 5.941, 22.689], [-12.067, 5.932, 20.24], [-12.064, 8.103, 23.864], [-12.077, 8.105, 19.067], [-13.944, 9.188, 22.71], [-13.94, 9.184, 20.265], [-13.94, 11.357, 23.87], [-13.945, 11.346, 19.085], [-15.819, 12.436, 22.704], [-15.818, 12.436, 20.259], [-15.82, 14.607, 23.858], [-15.815, 14.59, 19.062], [-8.319, 5.939, 22.686], [-8.321, 5.939, 20.237], [-8.319, 8.106, 23.853], [-8.318, 8.104, 19.053], [-10.195, 9.188, 22.687], [-10.193, 9.189, 20.238], [-10.19, 11.354, 23.852], [-10.197, 11.35, 19.05], [-12.069, 12.437, 22.693], [-12.059, 12.439, 20.245], [-12.069, 14.604, 23.855], [-12.065, 14.598, 19.053], [-13.944, 15.685, 22.686], [-13.94, 15.683, 20.237], [-13.943, 17.85, 23.854], [-13.943, 17.847, 19.047], [0.004, 0.006, 15.616], [-1.339, 2.637, 15.681], [-2.946, 0.162, 15.6], [-4.555, -2.318, 15.595], [-6.164, -4.793, 15.622], [-7.769, -7.264, 15.61], [-2.679, 5.264, 15.808], [-4.287, 2.791, 15.687], [-5.897, 0.314, 15.61], [-7.505, -2.163, 15.696], [-9.11, -4.635, 15.743], [-4.018, 7.893, 15.794], [-5.623, 5.419, 15.714], [-7.233, 2.945, 15.612], [-8.844, 0.468, 15.665], [-10.45, -2.006, 15.791], [-5.354, 10.521, 15.667], [-6.962, 8.043, 15.649], [-8.57, 5.571, 15.595], [-10.178, 3.097, 15.602], [-11.786, 0.623, 15.718], [-1.518, -0.773, 12.747], [-2.857, 1.856, 12.747], [-4.465, -0.619, 12.747], [-6.072, -3.093, 12.747], [-7.679, -5.568, 12.747], [-9.286, -8.042, 12.747], [-4.197, 4.485, 12.747], [-5.804, 2.01, 12.747], [-7.411, -0.464, 12.747], [-9.018, -2.938, 12.747], [-10.626, -5.413, 12.747], [-5.536, 7.114, 12.747], [-7.143, 4.64, 12.747], [-8.751, 2.165, 12.747], [-10.358, -0.309, 12.747], [-2.59, 6.96, 12.747], [-3.125, -3.248, 12.747], [-8.483, 7.269, 12.747], [-10.09, 4.794, 12.747], [-11.697, 2.32, 12.747], [-3.929, 9.589, 12.747], [0.0, 0.0, 9.9], [-1.339, 2.629, 9.9], [-2.947, 0.155, 9.9], [-4.554, -2.32, 9.9], [-6.161, -4.794, 9.9], [-7.768, -7.269, 9.9], [-2.679, 5.258, 9.9], [-4.286, 2.784, 9.9], [-5.893, 0.309, 9.9], [-7.5, -2.165, 9.9], [-9.108, -4.64, 9.9], [-4.018, 7.888, 9.9], [-5.625, 5.413, 9.9], [-7.233, 2.938, 9.9], [-8.84, 0.464, 9.9], [-10.447, -2.01, 9.9], [-5.358, 10.517, 9.9], [-6.965, 8.042, 9.9], [-8.572, 5.568, 9.9], [-10.179, 3.093, 9.9], [-11.786, 0.619, 9.9], [-1.518, -0.773, 7.0], [-2.857, 1.856, 7.0], [-4.465, -0.619, 7.0], [-6.072, -3.093, 7.0], [-7.679, -5.568, 7.0], [-9.286, -8.042, 7.0], [-4.197, 4.485, 7.0], [-5.804, 2.01, 7.0], [-7.411, -0.464, 7.0], [-9.018, -2.938, 7.0], [-10.626, -5.413, 7.0], [-5.536, 7.114, 7.0], [-7.143, 4.64, 7.0], [-8.751, 2.165, 7.0], [-10.358, -0.309, 7.0], [-2.59, 6.96, 7.0], [-3.125, -3.248, 7.0], [-8.483, 7.269, 7.0], [-10.09, 4.794, 7.0], [-11.697, 2.32, 7.0], [-3.929, 9.589, 7.0]]}, "structure_after_dft": {"cell_A": [[-3.75, 12.991, 0.0], [-9.376, -9.743, 0.0], [0.0, 0.0, 30.871]], "symbols": ["Ga", "Ga", "Se", "Se", "Ga", "Ga", "Se", "Se", "Ga", "Ga", "Se", "Se", "Ga", "Ga", "Se", "Se", "Ga", "Ga", "Se", "Se", "Ga", "Ga", "Se", "Se", "Ga", "Ga", "Se", "Se", "Ga", "Ga", "Se", "Se", "Ga", "Ga", "Se", "Se", "Ga", "Ga", "Se", "Se", "Ga", "Ga", "Se", "Se", "Ga", "Ga", "Se", "Se", "Ga", "Ga", "Se", "Se", "Cd", "Cd", "Cd", "Cd", "Cd", "Cd", "Cd", "Cd", "Cd", "Cd", "Cd", "Cd", "Cd", "Cd", "Cd", "Cd", "Cd", "Cd", "Cd", "Cd", "Cd", "Cd", "Cd", "Cd", "Cd", "Cd", "Cd", "Cd", "Cd", "Cd", "Cd", "Cd", "Cd", "Cd", "Cd", "Cd", "Cd", "Cd", "Cd", "Cd", "Cd", "Cd", "Cd", "Cd", "Cd", "Cd", "Cd", "Cd", "Cd", "Cd", "Cd", "Cd", "Cd", "Cd", "Cd", "Cd", "Cd", "Cd", "Cd", "Cd", "Cd", "Cd", "Cd", "Cd", "Cd", "Cd", "Cd", "Cd", "Cd", "Cd", "Cd", "Cd", "Cd", "Cd", "Cd", "Cd", "Cd", "Cd", "Cd", "Cd", "Cd", "Cd", "Cd", "Cd"], "positions_A": [[-15.818, -0.56, 22.615], [-15.821, -0.558, 20.184], [-15.821, 1.608, 23.768], [-15.819, 1.604, 19.011], [-17.697, 2.689, 22.608], [-17.696, 2.689, 20.177], [-17.698, 4.853, 23.771], [-17.694, 4.858, 19.013], [-19.572, 5.938, 22.613], [-19.569, 5.938, 20.182], [-19.573, 8.101, 23.778], [-19.565, 8.106, 19.017], [-13.944, 2.69, 22.612], [-13.946, 2.688, 20.181], [-13.946, 4.854, 23.774], [-13.948, 4.857, 19.015], [-15.821, 5.94, 22.618], [-15.82, 5.936, 20.188], [-15.822, 8.1, 23.786], [-15.82, 8.107, 19.025], [-17.695, 9.186, 22.625], [-17.696, 9.185, 20.196], [-17.697, 11.352, 23.783], [-17.69, 11.347, 19.022], [-12.071, 5.938, 22.615], [-12.072, 5.937, 20.184], [-12.068, 8.101, 23.78], [-12.078, 8.105, 19.018], [-13.947, 9.185, 22.628], [-13.946, 9.185, 20.198], [-13.944, 11.351, 23.785], [-13.949, 11.346, 19.024], [-15.82, 12.432, 22.625], [-15.821, 12.432, 20.195], [-15.821, 14.601, 23.777], [-15.82, 14.591, 19.016], [-8.32, 5.936, 22.613], [-8.32, 5.938, 20.183], [-8.32, 8.102, 23.772], [-8.32, 8.103, 19.014], [-10.196, 9.183, 22.614], [-10.197, 9.186, 20.182], [-10.194, 11.349, 23.771], [-10.2, 11.349, 19.012], [-12.073, 12.431, 22.617], [-12.069, 12.433, 20.187], [-12.071, 14.598, 23.774], [-12.07, 14.595, 19.015], [-13.946, 15.68, 22.614], [-13.946, 15.679, 20.183], [-13.945, 17.845, 23.773], [-13.947, 17.846, 19.016], [0.001, 0.0, 15.529], [-1.34, 2.629, 15.569], [-2.946, 0.155, 15.54], [-4.554, -2.32, 15.538], [-6.161, -4.796, 15.536], [-7.768, -7.269, 15.527], [-2.679, 5.258, 15.66], [-4.288, 2.785, 15.572], [-5.894, 0.309, 15.536], [-7.501, -2.167, 15.57], [-9.108, -4.641, 15.606], [-4.018, 7.888, 15.642], [-5.626, 5.414, 15.582], [-7.234, 2.939, 15.524], [-8.84, 0.464, 15.56], [-10.446, -2.011, 15.659], [-5.357, 10.517, 15.559], [-6.964, 8.042, 15.551], [-8.572, 5.568, 15.516], [-10.179, 3.093, 15.521], [-11.785, 0.618, 15.575], [-1.518, -0.773, 12.745], [-2.857, 1.856, 12.745], [-4.465, -0.619, 12.745], [-6.072, -3.093, 12.745], [-7.679, -5.568, 12.745], [-9.286, -8.042, 12.745], [-4.197, 4.485, 12.745], [-5.804, 2.01, 12.745], [-7.411, -0.464, 12.745], [-9.018, -2.938, 12.745], [-10.626, -5.413, 12.745], [-5.536, 7.114, 12.745], [-7.143, 4.64, 12.745], [-8.751, 2.165, 12.745], [-10.358, -0.309, 12.745], [-2.59, 6.96, 12.745], [-3.125, -3.248, 12.745], [-8.483, 7.269, 12.745], [-10.09, 4.794, 12.745], [-11.697, 2.32, 12.745], [-3.929, 9.589, 12.745], [0.0, 0.0, 9.977], [-1.339, 2.629, 9.977], [-2.947, 0.155, 9.977], [-4.554, -2.32, 9.977], [-6.161, -4.794, 9.977], [-7.768, -7.269, 9.977], [-2.679, 5.258, 9.977], [-4.286, 2.784, 9.977], [-5.893, 0.309, 9.977], [-7.5, -2.165, 9.977], [-9.108, -4.64, 9.977], [-4.018, 7.888, 9.977], [-5.625, 5.413, 9.977], [-7.233, 2.938, 9.977], [-8.84, 0.464, 9.977], [-10.447, -2.01, 9.977], [-5.358, 10.517, 9.977], [-6.965, 8.042, 9.977], [-8.572, 5.568, 9.977], [-10.179, 3.093, 9.977], [-11.786, 0.619, 9.977], [-1.518, -0.773, 7.181], [-2.857, 1.856, 7.181], [-4.465, -0.619, 7.181], [-6.072, -3.093, 7.181], [-7.679, -5.568, 7.181], [-9.286, -8.042, 7.181], [-4.197, 4.485, 7.181], [-5.804, 2.01, 7.181], [-7.411, -0.464, 7.181], [-9.018, -2.938, 7.181], [-10.626, -5.413, 7.181], [-5.536, 7.114, 7.181], [-7.143, 4.64, 7.181], [-8.751, 2.165, 7.181], [-10.358, -0.309, 7.181], [-2.59, 6.96, 7.181], [-3.125, -3.248, 7.181], [-8.483, 7.269, 7.181], [-10.09, 4.794, 7.181], [-11.697, 2.32, 7.181], [-3.929, 9.589, 7.181]]}}, {"contact_thickness": "5 planes", "contact_strains": [0.0012, 0.0012], "area_A2": 158.34, "weight": 0.5, "values": {"electron_barrier_eV": 0.505, "hole_barrier_eV": 2.483, "work_function_of_slab_underside_eV": 3.859, "vacuum_level_change_on_adding_sheet_eV": -0.014, "rigid_work_of_separation_J_per_m2": 0.348, "spacing_between_outer_planes_A": 3.381}, "largest_force_eV_per_A": 0.006, "structure_from_learned_potential": {"cell_A": [[-3.75, 12.991, 0.0], [-9.376, -9.743, 0.0], [0.0, 0.0, 33.762]], "symbols": ["Ga", "Ga", "Se", "Se", "Ga", "Ga", "Se", "Se", "Ga", "Ga", "Se", "Se", "Ga", "Ga", "Se", "Se", "Ga", "Ga", "Se", "Se", "Ga", "Ga", "Se", "Se", "Ga", "Ga", "Se", "Se", "Ga", "Ga", "Se", "Se", "Ga", "Ga", "Se", "Se", "Ga", "Ga", "Se", "Se", "Ga", "Ga", "Se", "Se", "Ga", "Ga", "Se", "Se", "Ga", "Ga", "Se", "Se", "Cd", "Cd", "Cd", "Cd", "Cd", "Cd", "Cd", "Cd", "Cd", "Cd", "Cd", "Cd", "Cd", "Cd", "Cd", "Cd", "Cd", "Cd", "Cd", "Cd", "Cd", "Cd", "Cd", "Cd", "Cd", "Cd", "Cd", "Cd", "Cd", "Cd", "Cd", "Cd", "Cd", "Cd", "Cd", "Cd", "Cd", "Cd", "Cd", "Cd", "Cd", "Cd", "Cd", "Cd", "Cd", "Cd", "Cd", "Cd", "Cd", "Cd", "Cd", "Cd", "Cd", "Cd", "Cd", "Cd", "Cd", "Cd", "Cd", "Cd", "Cd", "Cd", "Cd", "Cd", "Cd", "Cd", "Cd", "Cd", "Cd", "Cd", "Cd", "Cd", "Cd", "Cd", "Cd", "Cd", "Cd", "Cd", "Cd", "Cd", "Cd", "Cd", "Cd", "Cd", "Cd", "Cd", "Cd", "Cd", "Cd", "Cd", "Cd", "Cd", "Cd", "Cd", "Cd", "Cd", "Cd", "Cd", "Cd", "Cd", "Cd", "Cd", "Cd", "Cd", "Cd"], "positions_A": [[-15.814, -0.555, 25.573], [-15.821, -0.553, 23.123], [-15.815, 1.613, 26.734], [-15.808, 1.603, 21.922], [-17.689, 2.692, 25.559], [-17.685, 2.689, 23.106], [-17.692, 4.854, 26.735], [-17.683, 4.862, 21.931], [-19.564, 5.942, 25.568], [-19.559, 5.939, 23.116], [-19.57, 8.102, 26.746], [-19.552, 8.111, 21.941], [-13.938, 2.691, 25.567], [-13.94, 2.684, 23.115], [-13.937, 4.855, 26.74], [-13.938, 4.856, 21.937], [-15.814, 5.941, 25.58], [-15.811, 5.928, 23.131], [-15.815, 8.1, 26.762], [-15.81, 8.111, 21.975], [-17.689, 9.188, 25.596], [-17.693, 9.184, 23.15], [-17.694, 11.358, 26.756], [-17.679, 11.347, 21.968], [-12.064, 5.939, 25.573], [-12.062, 5.931, 23.123], [-12.056, 8.101, 26.75], [-12.074, 8.105, 21.951], [-13.939, 9.187, 25.602], [-13.934, 9.184, 23.156], [-13.933, 11.357, 26.762], [-13.94, 11.344, 21.971], [-15.812, 12.435, 25.595], [-15.811, 12.436, 23.149], [-15.813, 14.609, 26.744], [-15.808, 14.586, 21.944], [-8.313, 5.94, 25.568], [-8.315, 5.939, 23.117], [-8.313, 8.105, 26.737], [-8.312, 8.104, 21.933], [-10.189, 9.186, 25.571], [-10.188, 9.187, 23.12], [-10.182, 11.353, 26.736], [-10.192, 11.349, 21.932], [-12.064, 12.435, 25.579], [-12.053, 12.438, 23.13], [-12.062, 14.604, 26.738], [-12.06, 14.595, 21.934], [-13.938, 15.683, 25.569], [-13.933, 15.681, 23.118], [-13.937, 17.849, 26.735], [-13.938, 17.846, 21.928], [0.004, 0.005, 18.512], [-1.337, 2.637, 18.574], [-2.945, 0.161, 18.498], [-4.554, -2.318, 18.495], [-6.163, -4.792, 18.517], [-7.768, -7.264, 18.507], [-2.678, 5.263, 18.714], [-4.285, 2.79, 18.585], [-5.896, 0.313, 18.508], [-7.504, -2.162, 18.592], [-9.109, -4.635, 18.64], [-4.019, 7.891, 18.701], [-5.622, 5.417, 18.611], [-7.232, 2.944, 18.507], [-8.843, 0.468, 18.558], [-10.449, -2.006, 18.693], [-5.354, 10.52, 18.564], [-6.962, 8.042, 18.542], [-8.57, 5.57, 18.496], [-10.178, 3.096, 18.502], [-11.785, 0.622, 18.613], [-1.518, -0.773, 15.636], [-2.857, 1.856, 15.636], [-4.465, -0.619, 15.636], [-6.072, -3.093, 15.636], [-7.679, -5.568, 15.636], [-9.286, -8.042, 15.636], [-4.197, 4.485, 15.636], [-5.804, 2.01, 15.636], [-7.411, -0.464, 15.636], [-9.018, -2.938, 15.636], [-10.626, -5.413, 15.636], [-5.536, 7.114, 15.636], [-7.143, 4.64, 15.636], [-8.751, 2.165, 15.636], [-10.358, -0.309, 15.636], [-2.59, 6.96, 15.636], [-3.125, -3.248, 15.636], [-8.483, 7.269, 15.636], [-10.09, 4.794, 15.636], [-11.697, 2.32, 15.636], [-3.929, 9.589, 15.636], [0.0, 0.0, 12.774], [-1.339, 2.629, 12.774], [-2.947, 0.155, 12.774], [-4.554, -2.32, 12.774], [-6.161, -4.794, 12.774], [-7.768, -7.269, 12.774], [-2.679, 5.258, 12.774], [-4.286, 2.784, 12.774], [-5.893, 0.309, 12.774], [-7.5, -2.165, 12.774], [-9.108, -4.64, 12.774], [-4.018, 7.888, 12.774], [-5.625, 5.413, 12.774], [-7.233, 2.938, 12.774], [-8.84, 0.464, 12.774], [-10.447, -2.01, 12.774], [-5.358, 10.517, 12.774], [-6.965, 8.042, 12.774], [-8.572, 5.568, 12.774], [-10.179, 3.093, 12.774], [-11.786, 0.619, 12.774], [-1.518, -0.773, 9.91], [-2.857, 1.856, 9.91], [-4.465, -0.619, 9.91], [-6.072, -3.093, 9.91], [-7.679, -5.568, 9.91], [-9.286, -8.042, 9.91], [-4.197, 4.485, 9.91], [-5.804, 2.01, 9.91], [-7.411, -0.464, 9.91], [-9.018, -2.938, 9.91], [-10.626, -5.413, 9.91], [-5.536, 7.114, 9.91], [-7.143, 4.64, 9.91], [-8.751, 2.165, 9.91], [-10.358, -0.309, 9.91], [-2.59, 6.96, 9.91], [-3.125, -3.248, 9.91], [-8.483, 7.269, 9.91], [-10.09, 4.794, 9.91], [-11.697, 2.32, 9.91], [-3.929, 9.589, 9.91], [0.0, 0.0, 7.0], [-1.339, 2.629, 7.0], [-2.947, 0.155, 7.0], [-4.554, -2.32, 7.0], [-6.161, -4.794, 7.0], [-7.768, -7.269, 7.0], [-2.679, 5.258, 7.0], [-4.286, 2.784, 7.0], [-5.893, 0.309, 7.0], [-7.5, -2.165, 7.0], [-9.108, -4.64, 7.0], [-4.018, 7.888, 7.0], [-5.625, 5.413, 7.0], [-7.233, 2.938, 7.0], [-8.84, 0.464, 7.0], [-10.447, -2.01, 7.0], [-5.358, 10.517, 7.0], [-6.965, 8.042, 7.0], [-8.572, 5.568, 7.0], [-10.179, 3.093, 7.0], [-11.786, 0.619, 7.0]]}, "structure_after_dft": {"cell_A": [[-3.75, 12.991, 0.0], [-9.376, -9.743, 0.0], [0.0, 0.0, 33.762]], "symbols": ["Ga", "Ga", "Se", "Se", "Ga", "Ga", "Se", "Se", "Ga", "Ga", "Se", "Se", "Ga", "Ga", "Se", "Se", "Ga", "Ga", "Se", "Se", "Ga", "Ga", "Se", "Se", "Ga", "Ga", "Se", "Se", "Ga", "Ga", "Se", "Se", "Ga", "Ga", "Se", "Se", "Ga", "Ga", "Se", "Se", "Ga", "Ga", "Se", "Se", "Ga", "Ga", "Se", "Se", "Ga", "Ga", "Se", "Se", "Cd", "Cd", "Cd", "Cd", "Cd", "Cd", "Cd", "Cd", "Cd", "Cd", "Cd", "Cd", "Cd", "Cd", "Cd", "Cd", "Cd", "Cd", "Cd", "Cd", "Cd", "Cd", "Cd", "Cd", "Cd", "Cd", "Cd", "Cd", "Cd", "Cd", "Cd", "Cd", "Cd", "Cd", "Cd", "Cd", "Cd", "Cd", "Cd", "Cd", "Cd", "Cd", "Cd", "Cd", "Cd", "Cd", "Cd", "Cd", "Cd", "Cd", "Cd", "Cd", "Cd", "Cd", "Cd", "Cd", "Cd", "Cd", "Cd", "Cd", "Cd", "Cd", "Cd", "Cd", "Cd", "Cd", "Cd", "Cd", "Cd", "Cd", "Cd", "Cd", "Cd", "Cd", "Cd", "Cd", "Cd", "Cd", "Cd", "Cd", "Cd", "Cd", "Cd", "Cd", "Cd", "Cd", "Cd", "Cd", "Cd", "Cd", "Cd", "Cd", "Cd", "Cd", "Cd", "Cd", "Cd", "Cd", "Cd", "Cd", "Cd", "Cd", "Cd", "Cd", "Cd"], "positions_A": [[-15.812, -0.56, 25.416], [-15.818, -0.558, 22.984], [-15.815, 1.608, 26.569], [-15.812, 1.603, 21.806], [-17.69, 2.689, 25.408], [-17.689, 2.689, 22.975], [-17.692, 4.852, 26.572], [-17.687, 4.859, 21.81], [-19.566, 5.938, 25.414], [-19.562, 5.937, 22.981], [-19.569, 8.1, 26.58], [-19.557, 8.107, 21.816], [-13.938, 2.69, 25.412], [-13.941, 2.686, 22.979], [-13.939, 4.853, 26.576], [-13.942, 4.856, 21.812], [-15.815, 5.939, 25.421], [-15.814, 5.933, 22.989], [-15.816, 8.099, 26.592], [-15.814, 8.108, 21.832], [-17.689, 9.185, 25.432], [-17.691, 9.185, 23.002], [-17.692, 11.352, 26.588], [-17.683, 11.346, 21.827], [-12.065, 5.937, 25.417], [-12.066, 5.935, 22.984], [-12.06, 8.099, 26.583], [-12.074, 8.105, 21.82], [-13.94, 9.184, 25.436], [-13.938, 9.184, 23.006], [-13.937, 11.351, 26.591], [-13.943, 11.344, 21.831], [-15.813, 12.431, 25.431], [-15.815, 12.432, 23.0], [-15.815, 14.602, 26.579], [-15.812, 14.588, 21.816], [-8.313, 5.936, 25.414], [-8.314, 5.938, 22.981], [-8.313, 8.101, 26.574], [-8.314, 8.103, 21.81], [-10.19, 9.182, 25.415], [-10.189, 9.186, 22.982], [-10.186, 11.348, 26.572], [-10.194, 11.348, 21.81], [-12.066, 12.43, 25.421], [-12.061, 12.433, 22.989], [-12.064, 14.598, 26.575], [-12.064, 14.594, 21.812], [-13.939, 15.679, 25.414], [-13.938, 15.679, 22.982], [-13.939, 17.845, 26.573], [-13.941, 17.845, 21.812], [0.001, 0.0, 18.392], [-1.339, 2.629, 18.443], [-2.946, 0.155, 18.4], [-4.554, -2.321, 18.397], [-6.162, -4.795, 18.398], [-7.769, -7.269, 18.388], [-2.679, 5.258, 18.549], [-4.287, 2.785, 18.44], [-5.893, 0.31, 18.398], [-7.501, -2.165, 18.443], [-9.108, -4.64, 18.485], [-4.019, 7.888, 18.528], [-5.627, 5.413, 18.461], [-7.233, 2.939, 18.39], [-8.84, 0.464, 18.426], [-10.447, -2.01, 18.543], [-5.357, 10.516, 18.425], [-6.965, 8.041, 18.42], [-8.572, 5.567, 18.38], [-10.179, 3.093, 18.38], [-11.786, 0.619, 18.456], [-1.518, -0.773, 15.584], [-2.857, 1.856, 15.584], [-4.465, -0.619, 15.584], [-6.072, -3.093, 15.584], [-7.679, -5.568, 15.584], [-9.286, -8.042, 15.584], [-4.197, 4.485, 15.584], [-5.804, 2.01, 15.584], [-7.411, -0.464, 15.584], [-9.018, -2.938, 15.584], [-10.626, -5.413, 15.584], [-5.536, 7.114, 15.584], [-7.143, 4.64, 15.584], [-8.751, 2.165, 15.584], [-10.358, -0.309, 15.584], [-2.59, 6.96, 15.584], [-3.125, -3.248, 15.584], [-8.483, 7.269, 15.584], [-10.09, 4.794, 15.584], [-11.697, 2.32, 15.584], [-3.929, 9.589, 15.584], [0.0, 0.0, 12.833], [-1.339, 2.629, 12.833], [-2.947, 0.155, 12.833], [-4.554, -2.32, 12.833], [-6.161, -4.794, 12.833], [-7.768, -7.269, 12.833], [-2.679, 5.258, 12.833], [-4.286, 2.784, 12.833], [-5.893, 0.309, 12.833], [-7.5, -2.165, 12.833], [-9.108, -4.64, 12.833], [-4.018, 7.888, 12.833], [-5.625, 5.413, 12.833], [-7.233, 2.938, 12.833], [-8.84, 0.464, 12.833], [-10.447, -2.01, 12.833], [-5.358, 10.517, 12.833], [-6.965, 8.042, 12.833], [-8.572, 5.568, 12.833], [-10.179, 3.093, 12.833], [-11.786, 0.619, 12.833], [-1.518, -0.773, 10.099], [-2.857, 1.856, 10.099], [-4.465, -0.619, 10.099], [-6.072, -3.093, 10.099], [-7.679, -5.568, 10.099], [-9.286, -8.042, 10.099], [-4.197, 4.485, 10.099], [-5.804, 2.01, 10.099], [-7.411, -0.464, 10.099], [-9.018, -2.938, 10.099], [-10.626, -5.413, 10.099], [-5.536, 7.114, 10.099], [-7.143, 4.64, 10.099], [-8.751, 2.165, 10.099], [-10.358, -0.309, 10.099], [-2.59, 6.96, 10.099], [-3.125, -3.248, 10.099], [-8.483, 7.269, 10.099], [-10.09, 4.794, 10.099], [-11.697, 2.32, 10.099], [-3.929, 9.589, 10.099], [0.0, 0.0, 7.295], [-1.339, 2.629, 7.295], [-2.947, 0.155, 7.295], [-4.554, -2.32, 7.295], [-6.161, -4.794, 7.295], [-7.768, -7.269, 7.295], [-2.679, 5.258, 7.295], [-4.286, 2.784, 7.295], [-5.893, 0.309, 7.295], [-7.5, -2.165, 7.295], [-9.108, -4.64, 7.295], [-4.018, 7.888, 7.295], [-5.625, 5.413, 7.295], [-7.233, 2.938, 7.295], [-8.84, 0.464, 7.295], [-10.447, -2.01, 7.295], [-5.358, 10.517, 7.295], [-6.965, 8.042, 7.295], [-8.572, 5.568, 7.295], [-10.179, 3.093, 7.295], [-11.786, 0.619, 7.295]]}}], "run_times": ["starting structure from the learned potential PET-MAD, 2 runs (136 to 157 atoms): 61 to 72 s each on 16 vCPUs (AMD EPYC).", "r²SCAN+rVV10 relaxation in our DFT code, 2 runs (136 to 157 atoms): 1,209 to 2,481 s each on 60 vCPUs (AMD EPYC, Intel Xeon).", "r²SCAN+rVV10 single point in our DFT code, 2 runs (136 to 157 atoms): 575 to 731 s each on 60 vCPUs (AMD EPYC).", "r²SCAN+rVV10 single points on the whole and its two parts in our DFT code, 2 runs (136 to 157 atoms): 345 to 653 s each on 60 vCPUs (AMD EPYC, Intel Xeon)."]}